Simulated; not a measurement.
{"material": "amorphous La₇₁Zr₂₉ oxide", "nominal_atomic_percent": {"La": 26.84, "O": 62.19, "Zr": 10.96}, "how_its_cells_were_made": "The learned potential PET-MAD-S 1.6 cooled 6 melts of about 100 atoms (starting temperature 4000 to 4400 K) at 89 to 97 K/ps, with its pressure corrected to DFT's, to 45% of their starting temperature, and then to 300 K in a few ps. VASP, in r²SCAN+rVV10 without spin, then relaxed each glass's atoms and volume at 0 K. Springs kept the hot anions from pairing. So fast a quench leaves more disorder than a real glass has, and the composition may really crystallise or unmix.", "cell": "Number 3 of 6. One cell's values scatter about the glass's.", "atoms_in_the_cell": {"La": 26, "O": 61, "Zr": 11}, "structure": {"method": "A learned potential's quench, last relaxed in r²SCAN+rVV10 by our DFT code.", "cubic_cell_side_angstrom": 11.611, "positions_angstrom": {"La": [[5.21, 0.18, 4.29], [8.0, 4.84, 0.39], [8.14, 1.28, 0.86], [8.75, 9.93, 9.32], [1.71, 7.54, 4.15], [2.81, 9.89, 6.69], [2.23, 8.06, 10.31], [3.24, 5.66, 7.24], [7.23, 9.48, 1.43], [2.81, 3.91, 3.74], [2.96, 2.03, 8.07], [4.45, 11.02, 10.85], [9.89, 2.2, 8.82], [9.36, 6.55, 3.73], [4.32, 7.18, 1.81], [2.01, 10.99, 2.49], [0.29, 0.46, 5.44], [5.87, 7.74, 9.87], [5.84, 7.68, 5.28], [10.92, 9.23, 1.22], [8.29, 5.7, 7.47], [8.31, 1.43, 5.8], [10.14, 6.76, 10.34], [11.5, 7.72, 7.13], [1.78, 2.29, 0.03], [4.63, 4.44, 10.61]], "O": [[3.41, 7.64, 6.05], [2.74, 8.83, 2.61], [1.25, 3.87, 7.47], [0.62, 4.58, 11.49], [9.21, 8.73, 11.32], [5.51, 1.93, 10.98], [6.68, 3.18, 1.56], [0.49, 7.38, 0.1], [4.98, 0.51, 8.73], [6.72, 10.13, 10.68], [7.92, 6.95, 5.55], [9.71, 7.94, 8.38], [10.44, 2.51, 6.48], [1.01, 6.42, 8.84], [5.17, 10.06, 5.93], [10.45, 5.75, 6.01], [6.03, 0.16, 1.67], [9.08, 10.98, 1.6], [8.96, 8.84, 3.1], [3.64, 3.51, 0.98], [5.8, 6.12, 0.22], [3.37, 0.67, 1.1], [2.17, 5.84, 2.35], [0.87, 9.17, 5.68], [4.8, 5.48, 3.72], [8.1, 2.28, 10.34], [2.67, 3.74, 9.72], [6.96, 8.9, 7.98], [7.5, 11.45, 4.18], [5.84, 1.39, 6.19], [2.75, 11.47, 4.66], [5.12, 3.26, 8.52], [10.49, 11.51, 9.45], [10.3, 4.61, 9.01], [0.81, 2.72, 4.57], [7.6, 3.1, 7.68], [9.83, 6.04, 0.98], [1.07, 10.25, 11.33], [9.63, 2.96, 1.25], [7.58, 5.54, 2.62], [7.61, 0.25, 8.16], [1.22, 9.35, 8.62], [3.94, 6.45, 9.46], [7.81, 6.1, 9.8], [4.35, 9.57, 8.71], [2.51, 0.65, 9.99], [5.82, 8.44, 3.01], [0.82, 1.71, 2.02], [11.13, 4.65, 3.17], [11.42, 10.69, 3.25], [11.43, 7.44, 2.79], [7.19, 3.63, 4.98], [0.36, 2.33, 9.69], [9.84, 11.07, 5.72], [4.26, 8.67, 11.51], [4.84, 2.52, 3.39], [3.79, 3.55, 6.09], [5.77, 5.56, 6.88], [1.66, 5.4, 5.3], [1.44, 0.26, 7.5], [9.77, 1.38, 3.78]], "Zr": [[0.28, 5.83, 1.5], [9.38, 10.72, 3.77], [6.53, 1.85, 9.09], [0.7, 4.42, 9.42], [5.76, 3.53, 6.52], [5.9, 10.56, 7.72], [4.93, 1.95, 1.37], [0.07, 4.12, 5.87], [0.84, 11.18, 9.48], [10.88, 2.66, 2.78], [6.3, 4.22, 3.32]]}}, "density": {"method": "The volume that VASP's r²SCAN+rVV10 gave after the learned potential's quench.", "known_error": "It was 4% from the measured density (root mean square) in 45 oxide glasses and dense films.", "g_per_cm3": 5.93}, "thermal_conductivity": {"method": "Calculated by the harmonic theory of Allen and Feldman, in r²SCAN+rVV10 without spin, by our plane-wave PAW DFT code. That relaxed the cell's atoms again at its volume, to 0.003 eV/Å, and found its force constants by perturbation theory, at 500 eV and Γ. They were interpolated to 4×4×4 wavevectors, with the long-ranged forces of the Born charges. A mode's diffusivity sums its couplings to the others by the heat flux, and we gave that sum's delta function a Gaussian's standard deviation of 0.89 meV, which is four spacings of the lower half of the modes. The modes have Bose–Einstein statistics, and the structure is frozen at every temperature. Anharmonicity, the long free paths of sound waves, any electrons' heat and a film's interfaces are left out.", "known_error": "It usually reads low, and it failed its check on films. For about 55 bulk oxide glasses at room temperature, it gave a median 0.8 of the measured value, and 0.65 to 1.1 for eight in ten. About a quarter of those were measured as diffusivities, which we multiplied by our own heat capacities. For 19 oxide and nitride films the median was 0.8 too, but that range was 0.5 to 1.6, and it predicted the changes between one laboratory's films no better than assuming none. In–Zn and In–Ga–Zn oxides read 0.45 to 0.75, and no oxide of Hf or Zr could be checked. Other temperatures are nearly unchecked, and the cold values can be much lower still, as Si₃N₄'s was at 100 K.", "at_300_k_w_per_m_k": 0.739, "along_x_y_and_z_at_300_k_w_per_m_k": [0.78, 0.7, 0.737], "by_temperature_w_per_m_k": {"100 K": 0.418, "150 K": 0.55, "200 K": 0.64, "250 K": 0.699, "300 K": 0.739, "400 K": 0.786, "500 K": 0.811, "600 K": 0.826}}, "dielectric_response": {"method": "Perturbation theory in r²SCAN+rVV10 by our DFT code, on a shifted 2×2×2 mesh, with the ions' part from the harmonic modes at Γ. One soft mode can dominate that part in a cell.", "known_error": "These weren't themselves checked against measurements. In 356 oxide cells both constants were a median 2% above those of a method in VASP, whose static constant erred by about 25% against measured oxides. That one was 1.6 to 1.8 times too high for five of nine films with much La or Zr, and only 0.4 to 0.6 of the four highest measured constants, those of Nb₂O₅, SrTa₂O₆, LaLuO₃ and a bismuth borate.", "electronic_dielectric_constant": 4.3, "static_dielectric_constant": 24.1, "mean_born_charges_e": {"La": 4.13, "O": -2.63, "Zr": 4.82}}, "run_times": ["r²SCAN+rVV10 relaxation, perturbation theory with a field and Allen–Feldman sums in our DFT code (98 atoms): 618 s on 16 vCPUs (AMD EPYC)."]}